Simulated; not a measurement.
{"material": "amorphous Si₆₂B₂₁Zr₁₇ oxide", "nominal_atomic_percent": {"B": 7.25, "O": 65.46, "Si": 21.42, "Zr": 5.87}, "how_its_cells_were_made": "The learned potential PET-MAD-S 1.6 cooled 6 melts of about 100 atoms (starting temperature 4200 to 4500 K) at 120 K/ps, with its pressure corrected to DFT's, to 45% of their starting temperature, and then to 300 K in a few ps. VASP, in r²SCAN+rVV10 without spin, then relaxed each glass's atoms and volume at 0 K. Springs kept the hot anions from pairing. So fast a quench leaves more disorder than a real glass has, and the composition may really crystallise or unmix.", "cell": "Number 1 of 6. One cell's values scatter about the glass's.", "atoms_in_the_cell": {"B": 8, "O": 68, "Si": 22, "Zr": 6}, "structure": {"method": "A learned potential's quench, last relaxed in r²SCAN+rVV10 by our DFT code.", "cubic_cell_side_angstrom": 11.367, "positions_angstrom": {"B": [[2.45, 2.24, 3.42], [1.91, 8.82, 3.74], [11.24, 5.53, 1.56], [0.47, 0.79, 7.95], [10.81, 5.07, 9.21], [1.22, 7.66, 7.18], [6.91, 6.24, 8.83], [4.02, 5.78, 0.49]], "O": [[0.56, 10.79, 7.85], [10.02, 5.16, 1.99], [6.29, 7.19, 9.59], [4.75, 5.29, 3.34], [0.71, 7.15, 6.09], [1.68, 2.35, 4.54], [3.79, 5.39, 8.25], [7.9, 5.56, 0.52], [5.57, 2.86, 2.86], [8.31, 3.18, 10.68], [9.99, 9.31, 6.63], [7.13, 3.68, 4.96], [3.81, 1.41, 9.73], [10.78, 3.62, 9.02], [6.25, 9.06, 1.3], [8.67, 0.71, 9.65], [1.45, 9.07, 10.68], [1.49, 1.52, 8.51], [9.52, 3.73, 6.62], [3.84, 7.97, 9.75], [7.89, 3.86, 2.47], [11.21, 10.51, 0.73], [9.91, 9.81, 9.22], [2.49, 7.59, 3.78], [4.45, 6.33, 6.04], [5.45, 9.0, 7.42], [8.67, 10.05, 0.07], [2.65, 1.04, 2.83], [4.37, 4.52, 0.95], [7.9, 6.46, 3.08], [2.8, 5.79, 11.11], [0.52, 4.79, 4.58], [5.36, 3.84, 6.84], [1.64, 0.46, 10.86], [7.54, 2.66, 8.2], [2.93, 4.28, 5.79], [4.91, 10.46, 10.56], [0.6, 8.96, 3.4], [8.65, 5.96, 5.65], [0.41, 8.25, 8.22], [7.26, 9.79, 9.27], [7.76, 1.56, 3.65], [5.43, 8.49, 3.74], [9.32, 0.01, 2.21], [7.13, 10.43, 3.34], [2.63, 9.96, 3.99], [0.3, 6.82, 1.82], [0.69, 4.65, 0.9], [2.5, 7.64, 7.67], [2.03, 3.13, 10.57], [4.69, 10.78, 2.59], [9.78, 8.72, 2.04], [6.31, 1.46, 10.34], [7.57, 10.41, 6.74], [10.6, 5.79, 8.0], [4.65, 6.93, 0.7], [3.0, 3.37, 2.86], [6.57, 6.2, 7.51], [0.67, 3.63, 6.76], [10.2, 7.12, 4.08], [8.12, 8.46, 4.99], [7.68, 5.21, 9.24], [9.98, 5.4, 10.35], [5.6, 0.14, 8.22], [10.73, 1.43, 7.47], [9.17, 10.94, 4.77], [2.42, 10.21, 1.41], [0.89, 5.5, 9.73]], "Si": [[1.59, 4.62, 10.93], [4.1, 4.8, 6.77], [6.44, 10.18, 7.86], [2.24, 1.64, 9.93], [9.75, 10.15, 1.27], [10.93, 7.88, 2.82], [5.14, 0.49, 9.76], [8.52, 4.79, 10.59], [4.45, 3.96, 2.48], [10.86, 9.59, 7.96], [3.09, 10.88, 2.73], [5.87, 9.68, 2.73], [8.59, 7.02, 4.44], [10.69, 3.05, 7.52], [8.62, 10.49, 9.89], [8.69, 9.77, 5.77], [7.69, 2.04, 9.68], [8.41, 5.3, 2.03], [7.06, 2.99, 3.53], [8.34, 0.09, 3.48], [1.36, 10.42, 0.21], [1.47, 3.76, 5.34]], "Zr": [[5.46, 8.54, 10.97], [7.35, 4.16, 6.85], [4.68, 7.25, 7.97], [4.3, 6.97, 4.15], [10.68, 5.62, 6.04], [1.94, 7.46, 9.72]]}}, "density": {"method": "The volume that VASP's r²SCAN+rVV10 gave after the learned potential's quench.", "known_error": "It was 4% from the measured density (root mean square) in 45 oxide glasses and dense films.", "g_per_cm3": 2.64}, "thermal_conductivity": {"method": "Calculated by the harmonic theory of Allen and Feldman, in r²SCAN+rVV10 without spin, by our plane-wave PAW DFT code. That relaxed the cell's atoms again at its volume, to 0.003 eV/Å, and found its force constants by perturbation theory, at 500 eV and Γ. They were interpolated to 4×4×4 wavevectors, with the long-ranged forces of the Born charges. A mode's diffusivity sums its couplings to the others by the heat flux, and we gave that sum's delta function a Gaussian's standard deviation of 1.5 meV, which is four spacings of the lower half of the modes. The modes have Bose–Einstein statistics, and the structure is frozen at every temperature. Anharmonicity, the long free paths of sound waves, any electrons' heat and a film's interfaces are left out.", "known_error": "It usually reads low, and it failed its check on films. For about 55 bulk oxide glasses at room temperature, it gave a median 0.8 of the measured value, and 0.65 to 1.1 for eight in ten. About a quarter of those were measured as diffusivities, which we multiplied by our own heat capacities. For 19 oxide and nitride films the median was 0.8 too, but that range was 0.5 to 1.6, and it predicted the changes between one laboratory's films no better than assuming none. In–Zn and In–Ga–Zn oxides read 0.45 to 0.75, and no oxide of Hf or Zr could be checked. Other temperatures are nearly unchecked, and the cold values can be much lower still, as Si₃N₄'s was at 100 K.", "at_300_k_w_per_m_k": 0.784, "along_x_y_and_z_at_300_k_w_per_m_k": [0.81, 0.826, 0.715], "by_temperature_w_per_m_k": {"100 K": 0.414, "150 K": 0.56, "200 K": 0.659, "250 K": 0.73, "300 K": 0.784, "400 K": 0.858, "500 K": 0.906, "600 K": 0.938}}, "dielectric_response": {"method": "Perturbation theory in r²SCAN+rVV10 by our DFT code, on a shifted 2×2×2 mesh, with the ions' part from the harmonic modes at Γ. One soft mode can dominate that part in a cell.", "known_error": "These weren't themselves checked against measurements. In 356 oxide cells both constants were a median 2% above those of a method in VASP, whose static constant erred by about 25% against measured oxides. That one was 1.6 to 1.8 times too high for five of nine films with much La or Zr, and only 0.4 to 0.6 of the four highest measured constants, those of Nb₂O₅, SrTa₂O₆, LaLuO₃ and a bismuth borate.", "electronic_dielectric_constant": 2.47, "static_dielectric_constant": 5.41, "mean_born_charges_e": {"B": 2.29, "O": -1.75, "Si": 3.39, "Zr": 4.35}}, "run_times": ["r²SCAN+rVV10 relaxation, perturbation theory with a field and Allen–Feldman sums in our DFT code (104 atoms): 535 s on 16 vCPUs (AMD EPYC)."]}